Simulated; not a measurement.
{"formula": "Ti2AlC", "space_group": "R3m", "property": "a calculation that gave no result", "of": {"calculation": "a core-hole calculation", "settings": {"element": "Ti", "functional": "hse06"}}, "method": {"name": "a core-hole calculation in HSE06, for the crystal as relaxed in r²SCAN", "program": "dft"}, "caution": "The crystal's structure or ground state is in some doubt; see the notes after the results.", "structure": {"cell": {"a": 3.049, "c": 20.66}, "sites": [["Ti", "3a", 0, 0, 0], ["Ti", "3a", 0, 0, 0.2224], ["Al", "3a", 0, 0, 0.4446], ["C", "3a", 0, 0, 0.6119]], "relaxed_in": "r²SCAN", "starting_structure": "a calculated one from the Alexandria database"}, "ground_state": {"method": "r²SCAN", "program": "dft", "energy_above_hull_meV_per_atom": 27, "magnetic_order": "none"}, "notes_on_the_results": {"notes": ["The DFT code gave no binding energy, since with the hole the supercell's moments or occupations changed by more than it allows for a hole.", "The remaining notes are on the crystal's structure and ground state.", "The crystal lies 27 meV per atom above another structure of this formula, one from the Materials Project in space group P6_3/mmc."]}, "run_times": {"this_calculation": ["HSE06 single point (4 atoms, 512 k-points): 11 s on 16 vCPUs (AMD EPYC).", "HSE06 ΔSCF core-level binding energy from a ground state and a spin-polarised core-hole run, with its final state rejected (64 atoms, 32 k-points): 42 min on 32 vCPUs (AMD EPYC).", "Together these used 22 vCPU-hours."]}}